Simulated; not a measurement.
{"material": "amorphous Sb₃₆Ge₁₄Te₅₀", "nominal_atomic_percent": {"Ge": 14.0, "Sb": 36.0, "Te": 50.0}, "how_its_cells_were_made": "A learned potential (a NEP) cooled 6 melts of about 100 atoms (starting temperature 1200 K) at 0.7 to 2.1 K/ps, under 0.3 GPa, and another, PET-MAD, annealed them. VASP, in r²SCAN+rVV10 without spin, then relaxed each glass's atoms and volume at 0 K. The melts were cooled under a load, which was chosen to bring six trial glasses near their measured densities. So fast a quench leaves more disorder than a real glass has, and the composition may really crystallise or unmix.", "cell": "Number 3 of 6. One cell's values scatter about the glass's.", "atoms_in_the_cell": {"Ge": 14, "Sb": 36, "Te": 50}, "structure": {"method": "A learned potential's quench, last relaxed in r²SCAN+rVV10 by our DFT code.", "cubic_cell_side_angstrom": 15.07, "positions_angstrom": {"Ge": [[1.46, 14.65, 9.63], [6.76, 0.27, 8.98], [9.55, 11.39, 12.8], [1.28, 7.18, 4.83], [5.42, 3.6, 13.89], [3.78, 7.6, 1.55], [9.91, 5.24, 10.2], [9.11, 7.73, 4.45], [2.62, 1.3, 0.13], [2.67, 0.11, 7.47], [4.88, 10.58, 7.43], [5.43, 7.2, 5.73], [12.04, 11.59, 13.05], [8.23, 2.11, 11.89]], "Sb": [[9.27, 8.49, 8.5], [8.67, 12.44, 10.5], [7.62, 4.07, 6.62], [12.06, 2.88, 12.6], [13.12, 3.06, 1.69], [1.51, 12.31, 1.57], [12.55, 13.33, 15.05], [5.29, 10.94, 11.46], [8.56, 14.59, 2.81], [10.32, 3.21, 4.76], [9.95, 12.37, 7.42], [10.36, 12.15, 1.46], [11.05, 7.52, 13.38], [1.13, 2.78, 12.07], [12.28, 7.12, 5.37], [14.24, 7.25, 1.42], [1.51, 11.57, 5.35], [11.53, 14.64, 6.43], [3.45, 5.02, 2.43], [14.34, 6.05, 10.12], [2.79, 3.81, 14.34], [4.58, 1.78, 8.37], [1.32, 8.1, 12.78], [1.13, 12.02, 9.97], [5.33, 7.81, 14.4], [6.5, 10.7, 1.76], [10.9, 14.32, 10.09], [3.14, 0.73, 2.74], [1.21, 13.11, 13.83], [8.24, 8.43, 1.93], [7.28, 6.99, 10.11], [9.11, 3.43, 2.1], [3.86, 14.32, 13.94], [6.71, 1.72, 2.42], [14.82, 2.98, 7.9], [10.57, 10.91, 5.02]], "Te": [[14.53, 5.57, 12.94], [9.69, 4.32, 13.05], [11.54, 7.39, 10.57], [2.51, 9.31, 6.76], [7.15, 12.38, 3.99], [14.02, 8.81, 3.75], [10.13, 6.02, 7.41], [9.08, 0.68, 5.4], [14.66, 6.16, 6.72], [11.79, 5.5, 2.06], [12.48, 13.07, 4.34], [3.14, 0.82, 11.26], [0.87, 8.38, 9.99], [6.79, 14.33, 11.45], [0.16, 0.75, 14.41], [8.25, 12.66, 14.69], [12.93, 2.26, 4.43], [8.83, 1.86, 9.08], [0.64, 14.54, 3.09], [3.73, 13.33, 5.89], [6.58, 1.36, 14.68], [10.84, 1.51, 0.96], [12.71, 12.09, 10.59], [3.42, 5.34, 5.28], [3.21, 10.48, 13.3], [3.71, 6.47, 12.51], [7.21, 13.34, 7.25], [4.54, 13.62, 1.64], [5.97, 3.6, 11.39], [7.78, 9.33, 6.17], [1.26, 1.68, 5.94], [14.27, 0.83, 9.75], [14.94, 12.48, 7.43], [3.98, 12.39, 9.38], [7.23, 5.69, 4.21], [12.19, 9.52, 6.9], [6.74, 5.47, 0.13], [13.27, 9.33, 13.42], [4.74, 9.12, 3.5], [5.59, 2.18, 5.74], [0.63, 5.14, 2.77], [4.99, 8.75, 9.66], [13.87, 11.41, 1.57], [1.75, 4.27, 9.49], [11.92, 3.44, 9.82], [10.77, 9.32, 1.14], [5.73, 5.51, 8.19], [8.62, 8.95, 12.75], [1.61, 8.84, 0.98], [10.76, 0.25, 12.7]]}}, "density": {"method": "The volume that VASP's r²SCAN+rVV10 gave after the learned potential's quench.", "known_error": "It was about 4% under the measured density in 32 chalcogenide glasses and films.", "g_per_cm3": 5.72}, "thermal_conductivity": {"method": "Calculated by the harmonic theory of Allen and Feldman, in r²SCAN+rVV10 without spin, by our plane-wave PAW DFT code. That relaxed the cell's atoms again at its volume, to 0.003 eV/Å, and found its force constants by perturbation theory, at 300 eV and Γ. They were interpolated to 4×4×4 wavevectors, with the long-ranged forces of the Born charges. A mode's diffusivity sums its couplings to the others by the heat flux, and we gave that sum's delta function a Gaussian's standard deviation of 0.27 meV, which is four spacings of the lower half of the modes. The modes have Bose–Einstein statistics, and the structure is frozen at every temperature. Anharmonicity, the long free paths of sound waves, any electrons' heat and a film's interfaces are left out.", "known_error": "It usually reads low, and it failed its check on changes. For about 35 chalcogenide glasses and films at room temperature, it gave a median of about 0.75 of the measured value, and 0.6 to 1.15 for eight in ten. Most bulk selenides read about 0.7, as did Ge₂Sb₂Te₅, the best-measured film, while one laboratory's films and two Te-rich glasses mostly read high. It followed the changes among bulk Ge–Ga–Se glasses, but among like tellurides it did worse than assuming none. Other temperatures are unchecked, and many such glasses soften or crystallise below 600 K.", "at_300_k_w_per_m_k": 0.145, "along_x_y_and_z_at_300_k_w_per_m_k": [0.137, 0.159, 0.139], "by_temperature_w_per_m_k": {"100 K": 0.135, "150 K": 0.141, "200 K": 0.143, "250 K": 0.144, "300 K": 0.145, "400 K": 0.146, "500 K": 0.146, "600 K": 0.146}}, "dielectric_response": {"method": "Perturbation theory in r²SCAN+rVV10 by our DFT code, on one shifted k-point, with the ions' part from the harmonic modes at Γ. One soft mode can dominate that part in a cell.", "known_error": "These weren't checked against measurements, and defect levels in a quenched cell's gap can inflate them. In 99 chalcogenide cells the electronic constant was a median 6% above that of a method in VASP, and the static one 9%. In this cell, the program warned that the k-points may be too few for this response.", "electronic_dielectric_constant": 18.4, "static_dielectric_constant": 35.1, "mean_born_charges_e": {"Ge": 2.04, "Sb": 2.19, "Te": -2.15}}, "notes_on_the_results": {"remarks": ["4 of the 6 melts showed Bragg peaks at first, and ended amorphous only when cooled again, faster."]}, "run_times": ["r²SCAN+rVV10 relaxation, perturbation theory with a field and Allen–Feldman sums in our DFT code (100 atoms): 3,476 s on 16 vCPUs (AMD EPYC)."]}